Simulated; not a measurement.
{"formula": "RbIn3Cr2O8(OH)6", "space_group": "R-3m", "property": "band gap", "method": {"name": "HSE06, without phonons or spin–orbit coupling, but for the values that name the coupling", "program": "dft", "known_error": "We have no test on chromates, and in our tests on 35 oxides of other early transition metals with wide gaps, HSE06 lay 1.0 eV above the measured edge of absorption on average."}, "notes": ["The chromate ion also absorbs light below this gap, by an excitation within the ion, so the gap is no edge of absorption.", "HSE06's band edges were sought on its k-mesh, at points where the ground state's bands lie at or near their edges, and where its own levels pointed to a narrower gap. So a place that symmetry doesn't fix is usually taken from those bands, and is only rough.", "Coordinates of k are in the reciprocal axes of the conventional cell."], "structure": {"cell": {"a": 7.836, "c": 18.055}, "sites": [["Rb", "3a", 0, 0, 0], ["In", "9d", 0.5, 0, 0.5], ["Cr", "6c", 0, 0, 0.3142], ["O", "6c", 0, 0, 0.4041], ["O", "18h", 0.1137, 0.8863, 0.7181], ["O", "18h", 0.128, 0.872, 0.1349], ["H", "18h", 0.1385, 0.8615, 0.5512]], "relaxed_in": "r²SCAN", "starting_structure": "a calculated one from the Materials Cloud three-dimensional crystals database, as copied in the data set Massive Atomic Diversity"}, "values": {"band_gap_eV": 4.09, "gap_type": "indirect, but nearly direct", "valence_top_at": "Γ", "conduction_bottom_at": "near k = (0.07, 0.19, 0.11)", "least_direct_gap_eV": 4.11, "least_direct_gap_at": "Γ", "band_gap_with_spin_orbit_eV": 4.08}, "ground_state": {"method": "r²SCAN", "program": "dft", "energy_above_hull_meV_per_atom": 1, "band_gap_eV": 2.97, "magnetic_order": "none"}, "notes_on_the_results": {"notes": ["At their nearest, the two edges' k-points lie 0.22 Å⁻¹ apart.", "The gap with spin–orbit coupling is HSE06's, less the 0.01 eV that the coupling takes from the gap in r²SCAN on this structure."]}, "run_times": {"this_property": ["HSE06 single point with band energies (26 atoms, 3×3×3 k-mesh, bands at 4 k-points): 31 s on 16 vCPUs (AMD EPYC).", "r²SCAN+SOC single point with band energies (26 atoms, 3×3×3 k-mesh, with a search for the band edges over many further k-points): 11 s on 16 vCPUs (AMD EPYC).", "Together these used 11 vCPU-minutes.", "Of these, the runs added for a study of the band edges with spin–orbit coupling (methods run: r²SCAN+SOC) used 2.9 vCPU-minutes.", "A calculation may also rest on runs that weren't added for it."]}}